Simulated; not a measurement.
{"formula": "PbAlF5", "space_group": "I4/m", "property": "effective masses", "method": {"name": "r²SCAN without spin–orbit coupling or phonons, as the bare bands' conductivity masses, averaged over each edge's carriers at 300 K", "program": "The DFT code and BoltzTraP2 26.3.1"}, "notes": ["A carrier's mass is the harmonic mean over directions.", "The distance to the next band is the least at one k-point, among the states within 0.1 eV of the edge.", "Spin–orbit coupling on its heavy atoms can change the masses markedly.", "Coordinates of k are in the reciprocal axes of the conventional cell.", "The remaining notes are on the crystal's structure and ground state.", "Without spin–orbit coupling, the gap in r²SCAN of a halide of Tl or Pb is typically about 10% too narrow.", "With spin–orbit coupling a gap in r²SCAN is usually too narrow, so it needn't be nearer the real one than the gap without."], "caution": "Some of these results are doubtful; see the notes after them.", "structure": {"cell": {"a": 14.258, "c": 7.193}, "sites": [["Pb", "8h", 0.0514, 0.2239, 0], ["Pb", "8h", 0.2602, 0.4255, 0], ["Al", "4c", 0, 0.5, 0], ["Al", "4e", 0, 0, 0.252], ["Al", "8h", 0.1807, 0.6633, 0], ["F", "2a", 0, 0, 0], ["F", "2b", 0, 0, 0.5], ["F", "4d", 0, 0.5, 0.25], ["F", "8h", 0.0631, 0.3894, 0], ["F", "8h", 0.1134, 0.5528, 0], ["F", "8h", 0.2331, 0.2533, 0], ["F", "16i", 0.0468, 0.8836, 0.2463], ["F", "16i", 0.1004, 0.7084, 0.1717], ["F", "16i", 0.107, 0.2468, 0.3273]], "relaxed_in": "r²SCAN", "starting_structure": "a calculated one from the Materials Cloud three-dimensional crystals database, as copied in the data set Massive Atomic Diversity"}, "values": {"electron_mass_mₑ": 0.92, "electron_masses_by_direction_mₑ": {"in the ab plane": 0.88, "along c": 1.0}, "electron_density_of_states_mass_mₑ": 0.89, "effective_density_of_conduction_states_at_300_K_per_cm3": 2.1e+19, "conduction_bottom_at": "Γ", "distance_to_the_next_conduction_band_eV": 0.09, "hole_mass_mₑ": 5.5, "hole_masses_by_direction_mₑ": {"in the ab plane": 23, "along c": 2.2}, "hole_density_of_states_mass_mₑ": 11, "effective_density_of_valence_states_at_300_K_per_cm3": 9e+20, "valence_top_at": "near k = (0.44, 0.33, 0.41)", "distance_to_the_next_valence_band_eV": 0.0}, "ground_state": {"method": "r²SCAN", "program": "dft", "energy_above_hull_meV_per_atom": 5, "magnetic_order": "none"}, "notes_on_the_results": {"notes": ["The remaining notes are on the crystal's structure and ground state.", "The ground state's band edges weren't searched for again with spin–orbit coupling, so its gap with that may be too wide."], "on_the_method": {"known_error": "We have no test on bands as narrow as its holes', whose masses depend strongly on the functional, and whose real carriers often hop as small polarons."}}, "run_times": {"this_property": ["r²SCAN single point with band energies, 7 runs (56 atoms, 24 k-points): from 15 s (bands at 1 k-point) to 4.9 min (bands at 259 k-points) on 16 vCPUs, summing to 11 min.", "BoltzTraP2, band interpolation and Boltzmann transport (56 atoms, 10 bands, 376 irreducible k-points): 7 s on 4 vCPUs (AMD EPYC).", "Together these used 3.0 vCPU-hours."]}}